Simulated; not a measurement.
{"formula": "VCr4Ir5", "space_group": "P4/mmm", "property": "plasma frequency and Fermi velocity", "method": {"name": "r²SCAN", "program": "The DFT code and BoltzTraP2 26.3.1", "known_error": "In our tests on 28 metals, its plasma frequencies missed the measured ones by 13% in the median and were mostly too high, most of all in the magnets Fe and FeSn, at 1.7 and 2.6 times the measured."}, "notes": ["BoltzTraP2 interpolated the bands from 3450 irreducible k-points. The sums over the Fermi surface are at 300 K, without spin–orbit coupling. The plasma frequency is Drude's, unscreened. All electrons are taken to have one mean free path λ, which isn't calculated. Correlations that make electrons heavier are left out.", "These are the figures of the magnetic order that is given, and can change much with that order.", "The remaining notes are on the crystal's structure and ground state.", "r²SCAN puts the magnetic metals Cr, Fe and Co too low in energy beside many of their compounds, so one that has been made can seem unstable, most of all where that element is among its competing phases.", "r²SCAN can give a metal moments that are too large, or that the real one lacks, and can choose the wrong order.", "r²SCAN's large moments on Cr made several metals' volumes over 5% too large in our tests."], "caution": "The crystal's structure or ground state is in some doubt; see the notes after the results.", "structure": {"cell": {"a": 2.72, "c": 18.427}, "sites": [["V", "1a", 0, 0, 0], ["Cr", "2g", 0, 0, 0.1996], ["Cr", "2g", 0, 0, 0.3999], ["Ir", "1d", 0.5, 0.5, 0.5], ["Ir", "2h", 0.5, 0.5, 0.0976], ["Ir", "2h", 0.5, 0.5, 0.2996]], "relaxed_in": "r²SCAN", "starting_structure": "a calculated one from the Alexandria database"}, "values": {"plasma_frequency_eV": 4.47, "rms_fermi_velocity_1e5_m_per_s": 3.05, "resistivity_times_mean_free_path_1e-16_ohm_m2": 8.63, "lowest_plasma_frequency_eV": 3.45, "highest_plasma_frequency_eV": 4.91, "resistivity_times_mean_free_path_along_best_axis_1e-16_ohm_m2": 7.18, "resistivity_times_mean_free_path_along_worst_axis_1e-16_ohm_m2": 14.5}, "ground_state": {"method": "r²SCAN", "program": "dft", "energy_above_hull_meV_per_atom": 20, "magnetic_order": "antiferromagnetic", "kind_of_order_is_decided_in_this_method": false}, "notes_on_the_results": {"notes": ["The plasma frequency is 4.91 eV in the ab plane and 3.45 along c, with a root mean square of 4.47. On their own k-mesh, these sums have 1.12 states per eV and atom at the Fermi level.", "The resistivity times λ is 7.18 × 10⁻¹⁶ Ω m² in the ab plane and 14.5 along c, with a harmonic mean of 8.63.", "The remaining notes are on the crystal's structure and ground state.", "The magnetic order is undecided, since the lowest states are too close to rank with confidence."]}, "run_times": {"this_property": ["r²SCAN single point with band energies, 33 runs (20 atoms, 324 k-points, spin-polarised): from 24 s (bands at 44 k-points) to 2.7 min (bands at 259 k-points) on 16 vCPUs, summing to 42 min.", "BoltzTraP2, band interpolation and Boltzmann transport, 5 runs (20 atoms, 52 bands): from 5 s (44 irreducible k-points) to 22 s (1,296 irreducible k-points) on 4 vCPUs (AMD EPYC), summing to 62 s.", "BoltzTraP2, band interpolation and Boltzmann transport (20 atoms, 52 bands, 3,450 irreducible k-points): 1.9 min on 32 vCPUs (AMD EPYC).", "Together these used 12 vCPU-hours."]}}